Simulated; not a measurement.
{"formula": "ZnAl2Te4", "space_group": "Fd-3m", "property": "Bader charges", "method": {"name": "r²SCAN+rVV10, with Bader's analysis of the density", "program": "our DFT code", "known_error": "In our tests on over 100 crystals, our DFT code's and VASP's mean charges of an element differed by 0.01 e in the median, and by about 0.3 e at most, in perchlorates, where our DFT code's match a calculation with all the electrons."}, "notes": ["A Bader charge is not an oxidation state: in a salt it's usually smaller, and in an alloy it also counts how the atoms share the space.", "Our own script averages the atoms' charges, and gives any maximum of the density on a bond between two like atoms of a non-metal or metalloid to those atoms.", "The values leave out spin–orbit coupling.", "The remaining notes are on the crystal's structure and ground state.", "Without spin–orbit coupling, a narrow gap in r²SCAN+rVV10 of a compound of Sb, Te, Hg or Tl can be too wide as well as too narrow.", "With spin–orbit coupling a gap in r²SCAN+rVV10 is usually too narrow, so it needn't be nearer the real one than the gap without."], "caution": "The crystal's structure or ground state is in some doubt; see the notes after the results.", "values": {"mean_charges_e": {"Zn": 0.6, "Al": 1.98, "Te": -1.14}, "mean_basin_volumes_Å3": {"Zn": 17.4, "Al": 7.3, "Te": 39.5}}, "structure": {"origin_choice": 2, "cell": {"a": 11.5}, "sites": [["Zn", "8a", 0.125, 0.125, 0.125], ["Al", "16d", 0.5, 0.5, 0.5], ["Te", "32e", 0.2579, 0.2579, 0.2579]], "relaxed_in": "r²SCAN+rVV10", "starting_structure": "a calculated one from the Open Quantum Materials Database"}, "ground_state": {"method": "r²SCAN+rVV10", "program": "our DFT code", "energy_above_hull_meV_per_atom": 72, "magnetic_order": "none"}, "notes_on_the_results": {"notes": ["The remaining notes are on the crystal's structure and ground state.", "The crystal lies 72 meV per atom above another structure of this formula, a measured one (COD 1537369) in space group I-4."]}, "run_times": {"this_property": ["Our DFT code, r²SCAN+rVV10 single point with Bader charges (14 atoms, 5×5×5 k-mesh): 53 s on 4 vCPUs (Intel Xeon)."]}}